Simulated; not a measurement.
{"formula": "Na5Hf2F13", "space_group": "C2/m", "property": "point defect", "of": {"defect": "Mn on Hf's site"}, "method": {"name": "r²SCAN supercell at one k-point, searched from several starting structures in PBEsol, corrected for its size, and set against HSE06's band edges", "program": "VASP 6.6.1, with our DFT code for the band edges and the permittivity, and pydefect 0.10.1 for the correction", "known_error": "Twenty-nine levels of Ti to Cu, nearly all in tetrahedral semiconductors, were 0.2 eV from measured ones on average, but both in gaps of over 3.5 eV were 0.8 too high; formation energies were 0.5 eV off for Schottky and Frenkel pairs, nearly all in halides, and a like calculation of neutral oxygen vacancies was 0.8 eV off."}, "notes": ["Charges from +3 to −3 were calculated, in a supercell of 60 atoms whose images lie 9.9 Å apart. There, at one mean-value k-point, away from Γ, VASP relaxed 45 defect structures with PBEsol, and then, with r²SCAN, the best at each charge that the defect held. A relaxation stops, often at its first step in the second functional, once it is predicted to gain under 4 meV more in the first or 8 meV in the second, and that gain is counted. One that runs out of steps may have up to 50 meV left. The size correction (after Kumagai and Oba) uses a static permittivity of 5.8 to 6.8 by axis.", "Only the nearest neighbours are listed, so longer bonds may be left out.", "The remaining notes are on the crystal's structure and ground state.", "The gap of a halide in r²SCAN is typically 25 to 35% too narrow, by our tests."], "caution": "Some of these results are doubtful; see the notes after them.", "structure": {"cell": {"a": 11.526, "b": 5.476, "c": 8.376, "beta": 97.25}, "sites": [["Na", "2a", 0, 0, 0], ["Na", "4i", 0.164, 0, 0.4278], ["Na", "4i", 0.2777, 0, 0.8456], ["Hf", "4i", 0.4268, 0, 0.2558], ["F", "2d", 0, 0.5, 0.5], ["F", "8j", 0.0619, 0.2618, 0.2498], ["F", "8j", 0.1337, 0.2741, 0.9303], ["F", "8j", 0.1814, 0.2624, 0.6429]], "relaxed_in": "r²SCAN", "starting_structure": "a measured one from the Crystallography Open Database"}, "values": {"stable_charges": null, "transition_levels": null}, "ground_state": {"method": "r²SCAN", "program": "our DFT code", "energy_above_hull_meV_per_atom": 0, "magnetic_order": "none"}, "notes_on_the_results": {"notes": ["The band edges are HSE06's, by our DFT code, 9.0 eV apart. Aligned by the mean electrostatic potential, HSE06's valence-band top lies 1.06 eV below r²SCAN's, and its conduction-band bottom 0.36 eV above r²SCAN's, whose gap is 7.60 eV with the supercell's settings. These values leave out spin–orbit coupling, which hardly changes the ground state's gap. Unless it is said below, a deep level stays put while those edges move, so its depth changes by that edge's shift.", "The defect's levels aren't settled, since at a charge of +2 a run didn't finish or didn't settle.", "The study goes on without counting those runs of the defect, so none of the numbers below is settled. That leaves no calculated state at a charge of +2, though one there may be stable. It may lie far lower, so any formation energy below may be far too high, and any charge beyond those that were calculated is a guess. As the Fermi level rises through the gap, the defect's charge goes from +1 to 0, then −1, then −2. (+1/0) lies 2.31 eV above the valence-band top and 6.71 eV below the conduction-band bottom. (0/−1) lies 3.77 eV above the valence-band top and 5.25 eV below the conduction-band bottom. (−1/−2) lies 6.04 eV above the valence-band top and 2.98 eV below the conduction-band bottom.", "At a charge of +1, with four unpaired electrons and 72% of the atoms' spin on one Mn, it has 6 F at 1.80 to 1.84 Å, where Hf had 7 F at 2.04 to 2.11 Å (of which 1 F is now 2.98 Å away), and lies 0.3 Å off the site, and one F atom has moved 1.1 Å off its site. At a charge of 0, with three unpaired electrons and 96% of the atoms' spin on one Mn, it has 7 F at 1.84 to 2.14 Å, where Hf had 7 F at 2.04 to 2.11 Å. At a charge of −1, with four unpaired electrons and 96% of the atoms' spin on one Mn, it has 7 F at 1.91 to 2.23 Å, where Hf had 7 F at 2.04 to 2.11 Å. At a charge of −2, with five unpaired electrons and 96% of the atoms' spin on one Mn, it has 7 F at 2.17 to 2.31 Å, where Hf had 7 F at 2.04 to 2.11 Å.", "Formation energy, not settled: 1.43 eV with the Fermi level in mid-gap (−0.14 eV at the valence-band top and −6.06 eV at the conduction-band bottom), under the conditions of growth that favour the defect most, with chemical potentials, counted from the elements at 0 K, of −10.13 eV for Mn and −16.94 eV for Hf, in equilibrium with solid NaF from the Materials Project and solid Na₂MnF₆ from OQMD. Where the energy is below zero, the defect would form until it had moved the Fermi level.", "At a charge of 0 the defect can capture an electron from the conduction-band bottom, which frees 5.25 eV. Its luminescence isn't settled, since its levels aren't, so these numbers are only for information. The atoms then move, by 3.2 amu^½ Å in mass-weighted distance, and give 1.93 eV to phonons, so the emission peaks at 3.32 eV. Of that relaxation, 0.75 eV is the correction for the cell's size, mostly for the ions' polarisation beyond it. The motion and its forces are only those within the cell. By the forces that set off that motion, the phonons' mean energy is 64 meV, and so the Huang–Rhys factor is 30. That makes the band 0.83 eV wide at half its height in the cold, and 0.90 eV at 300 K. The two states' parabolas cross 1.4 eV up, which is the classical barrier to capture without light. Any error in HSE06's gap passes into these energies.", "At a charge of +2 and −3 at least one starting structure didn't settle, or rearranged the whole cell, and is left out. Where Mn has a partly filled d or f shell, its levels are less sure, since r²SCAN misplaces such a shell."]}, "run_times": {"this_property": ["Our DFT code, r²SCAN single point (20 atoms, 36 k-points): 10 s on 4 vCPUs (Intel Xeon).", "Our DFT code, HSE06 single point with band energies (20 atoms, 30 k-points, bands at 2 k-points): 86 s on 16 vCPUs (Intel Xeon).", "Our DFT code, r²SCAN single point with band energies (20 atoms, 72 k-points, bands at 4 k-points): 13 s on 4 vCPUs (Intel Xeon).", "Our DFT code, r²SCAN DFPT Γ-point phonons, permittivity and Born charges with their ground state (20 atoms, 36 k-points, further k-points of its own for the field's response): 45 s on 16 vCPUs (Intel Xeon).", "pydefect, finite-size charge corrections, 45 runs: 1 to 3 s each on 4 vCPUs (AMD EPYC), summing to 93 s.", "Its runs, timed or not, include those on the perfect crystal, and any on an element, but not those behind its hull of competing phases."]}}